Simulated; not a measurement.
{"formula": "BiSc4N3", "space_group": "P6_3/mmc", "property": "electric field gradients and quadrupole couplings", "method": {"name": "r²SCAN", "program": "dft", "known_error": "In our tests on 74 crystals, 83 quadrupole couplings of various elements lay typically 10% from the measured ones, and within 25% four times in five, though small ones can be far off."}, "notes": ["The gradients are for atoms at rest. Vzz is the tensor's principal value of largest size. A coupling is the size of eQVzz/h, for the isotope's tabulated quadrupole moment Q (Stone, IAEA, INDC(NDS)-0833, 2021, and for Bi arXiv:2503.19488). A site's number counts its element's sites in the structure's order. The gradients are calculated with harder PAW data than usual, which can change the gradients at elements other than Bi by about a tenth.", "Spin–orbit coupling is left out, which can move the gradients at and beside Bi. In our tests it moved some heavy elements' by next to nothing, and Bi's in Bi₂Se₃ by over half."], "values": {"sites": {"Bi": {"Vzz_1e21_V_per_m2": -60.3, "asymmetry": 0.0, "Vzz_axis": "along c", "isotope": "209Bi", "quadrupole_coupling_size_MHz": 615, "highest_NQR_line_MHz": 103}, "Sc1": {"Vzz_1e21_V_per_m2": 2.23, "asymmetry": 0.0, "isotope": "45Sc", "quadrupole_coupling_size_MHz": 11.8, "highest_NQR_line_MHz": 2.54}, "Sc2": {"Vzz_1e21_V_per_m2": 0.53, "asymmetry": 0.0, "isotope": "45Sc", "quadrupole_coupling_size_MHz": 2.8, "highest_NQR_line_MHz": 0.6}, "N1": {"Vzz_1e21_V_per_m2": 0.34, "asymmetry": 0.0, "isotope": "14N", "quadrupole_coupling_size_MHz": 0.17, "highest_NQR_line_MHz": 0.128}, "N2": {"Vzz_1e21_V_per_m2": 0.32, "asymmetry": 0.0, "isotope": "14N", "quadrupole_coupling_size_MHz": 0.157, "highest_NQR_line_MHz": 0.118}}}, "structure": {"cell": {"a": 3.29, "c": 24.585}, "sites": [["Bi", "2c", "1/3", "2/3", 0.25], ["Sc", "4e", 0, 0, 0.15], ["Sc", "4f", "1/3", "2/3", 0.05], ["N", "2a", 0, 0, 0], ["N", "4f", "1/3", "2/3", 0.6072]], "relaxed_in": "r²SCAN", "starting_structure": "a calculated one from the Open Quantum Materials Database"}, "ground_state": {"method": "r²SCAN", "program": "dft", "energy_above_hull_meV_per_atom": 129, "magnetic_order": "none"}, "notes_on_the_results": {"notes": ["By Löwdin's projections, Bi's p orbital along the axis of Vzz holds 1.44 electrons, and the two across it 1.10 each on average. These counts move charge from anions to cations, so they compare only between sites with like neighbours, and to about 0.03 electron. In our tests such counts followed large changes of a gradient, but not always those of about 10%.", "At Sc1, Sc2, N1 and N2, a coarser mesh of k-points may change the gradient by up to a quarter, or by 0.04 × 10²¹ V/m² where it is small."]}, "run_times": {"this_property": ["r²SCAN single point with electric field gradients (16 atoms, 1,083 k-points, 800 eV cutoff): 18 s on 16 vCPUs (AMD EPYC).", "r²SCAN single point with electric field gradients (16 atoms, 450 k-points, 800 eV cutoff): 46 s on 4 vCPUs (AMD EPYC).", "r²SCAN single point (16 atoms, 450 k-points): 36 s on 4 vCPUs (AMD EPYC).", "Together these used 10 vCPU-minutes."]}}